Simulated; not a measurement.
{"formula": "Ba2Ag2TeSF2", "space_group": "P4mm", "property": "orbital make-up of the electronic states", "method": {"name": "r²SCAN, with Löwdin's projections of the states", "program": "our DFT code", "known_error": "In our tests on 61 crystals, our DFT code and VASP agreed within 0.05 eV on a centre and 1 point on a share nine times in ten, but another choice of orbitals often changes a share by 10 to 60% of itself, and typically moves a centre by 0.1 eV, or by 0.3 for an early metal's d and 0.7 for a metal's p."}, "notes": ["Our DFT code projects the states on free atoms' orbitals, made orthogonal by Löwdin's method, and our own script averages over energy, so counts and shares are approximate.", "A shell's centre is the mean energy of the middle 80% of its filled states, over all its element's atoms, and its marks are the means around their 10% and 90% points. Its count includes its share of the bonds, so a formally empty shell has one too.", "What a shell has below the lowest energy that is counted, as in the 2s bands of N, O and F, is left out, so its count can be short.", "Energies are from the valence-band top, and states are counted down to −12 eV, or −17 for Ba 5p and Te 5s. A shell may have gaps between its marks, so its centre is a mean and needn't be a level. Weight in a distant band can pull a mark far out, and the centre too.", "The shares of the highest filled and the lowest empty state are means over any states that are degenerate with them. Those within 0.3 eV can differ, since a flatter band nearby can outweigh that state.", "The empty d shell of Ba is projected on for the shares, and not for the counts.", "The d shell of Ba is wide enough to take in part of the neighbours' states, so its weight in the filled states can be too high.", "These states are calculated without spin–orbit coupling, which would split Ba 5p and Te 5p.", "The remaining notes are on the crystal's structure and ground state.", "r²SCAN puts Cu's and Ag's filled d levels too high, so such a compound's gap is typically 0.6 to 1.1 eV too narrow, and can close.", "With spin–orbit coupling a gap in r²SCAN is usually too narrow, so it needn't be nearer the real one than the gap without."], "caution": "Some of these results are doubtful; see the notes after them.", "values": {"filled_shells": {"Ag 4d": {"electrons_per_atom": 9.9, "centre_eV": -3.78, "lower_mark_eV": -4.6, "upper_mark_eV": -2.1}, "Ba 5p": {"electrons_per_atom": 6.0, "centre_eV": -12.77, "lower_mark_eV": -13.1, "upper_mark_eV": -11.7}, "Te 5s": {"electrons_per_atom": 1.8, "centre_eV": -10.69, "lower_mark_eV": -11.4, "upper_mark_eV": -8.4}, "Te 5p": {"electrons_per_atom": 5.1, "centre_eV": -2.05, "lower_mark_eV": -4.5, "upper_mark_eV": -0.4}, "S 3p": {"electrons_per_atom": 5.2, "centre_eV": -2.44, "lower_mark_eV": -4.6, "upper_mark_eV": -0.8}, "F 2p": {"electrons_per_atom": 5.7, "centre_eV": -5.2, "lower_mark_eV": -5.5, "upper_mark_eV": -4.8}}, "shares_within_0.3_eV_of_the_valence_band_top_percent": {"Te 5p": 56, "Ag 4d": 17, "S 3p": 17, "Ba 5d": 6, "F 2p": 1, "the rest": 3}, "shares_within_0.3_eV_of_the_conduction_band_bottom_percent": {"S 3p": 11, "Te 5p": 8, "Te 5s": 8, "Ba 5d": 5, "F 2p": 1, "Ag 4d": 1, "the rest": 67}, "shares_of_the_highest_filled_state_percent": {"Te 5p": 55, "S 3p": 21, "Ag 4d": 18, "Ba 5d": 4, "F 2p": 1, "the rest": 2}, "shares_of_the_lowest_empty_state_percent": {"S 3p": 10, "Te 5s": 9, "Te 5p": 7, "Ba 5d": 2, "Ag 4d": 1, "the rest": 72}}, "structure": {"cell": {"a": 4.389, "c": 9.609}, "sites": [["Ag", "2c", 0.5, 0, 0], ["Ba", "1a", 0, 0, 0.3124], ["Ba", "1b", 0.5, 0.5, 0.6223], ["Te", "1a", 0, 0, 0.8064], ["S", "1b", 0.5, 0.5, 0.1673], ["F", "2c", 0.5, 0, 0.4706]], "relaxed_in": "r²SCAN", "starting_structure": "a calculated one from the Open Quantum Materials Database"}, "ground_state": {"method": "r²SCAN", "program": "our DFT code", "energy_above_hull_meV_per_atom": 12, "magnetic_order": "none"}, "notes_on_the_results": {"notes": ["The highest energy at which Ba 5p holds most of the states is −12.53 eV, and the next band begins 0.20 eV above that.", "The rest of the states lies in shells that aren't named, such as most elements' outer s, or in no orbital, as between the atoms. At the conduction-band bottom it is so large that the named shells are a poor description. Most metals' empty p shells aren't projected on, so their neighbours' counts and shares take in part of that weight."]}, "run_times": {"this_property": ["Our DFT code, r²SCAN single point with density of states, 2 runs (8 atoms, 108 k-points, 1,014-point k-mesh for the density of states): 17 to 22 s each on 16 vCPUs (AMD EPYC).", "Of these, the runs added for the analysis of the shells (methods run: r²SCAN) used 4.5 vCPU-minutes.", "Of these, the runs added for the analysis of the band edges (methods run: r²SCAN) used 5.9 vCPU-minutes.", "A calculation may also rest on runs that weren't added for it."]}}